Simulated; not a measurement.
{"formula": "Ti2O2(PO4)", "space_group": "C2/m", "property": "electric field gradients and quadrupole couplings", "method": {"name": "r²SCAN+U (U = 1.4 eV on Ti)", "program": "dft", "known_error": "In our tests on 74 crystals, none a known magnet or with a U, 83 quadrupole couplings lay typically 10% from the measured ones, but small ones can be far off, and in four salts with nearly degenerate d orbitals Fe's Mössbauer splittings were mostly 1.6 to 3 times too large."}, "notes": ["The gradients are for atoms at rest. Vzz is the tensor's principal value of largest size. A coupling is the size of eQVzz/h, for the isotope's tabulated quadrupole moment Q (Stone, IAEA, INDC(NDS)-0833, 2021). A site's number counts its element's sites in the structure's order.", "The gradients are those of the magnetic state, whose order, uneven filling of the orbitals or slight distortion can give a site a gradient or an asymmetry that the structure's symmetry forbids. Where it makes a site's atoms differ, the largest is given. An NQR line leaves out the hyperfine field of that order, which would split it.", "The remaining notes are on the crystal's structure and ground state.", "r²SCAN+U can choose the wrong magnetic order, or give one to a crystal that really has none.", "A U can give moments to a compound with one d electron that really has none, as it does the metal SrVO₃, and VO₂, whose ions really pair.", "With a U, an order of the d orbitals can distort a crystal far more than it really does."], "caution": "Some of these results are doubtful; see the notes after them.", "structure": {"cell": {"a": 13.287, "b": 9.515, "c": 5.878, "beta": 111.33}, "sites": [["Ti", "4i", 0.1531, 0, 0.3485], ["Ti", "4i", 0.3249, 0, 0.9905], ["P", "4g", 0, 0.2478, 0], ["O", "4i", 0.2356, 0, 0.6822], ["O", "4i", 0.2525, 0, 0.1867], ["O", "8j", 0.0558, 0.1576, 0.2256], ["O", "8j", 0.0832, 0.3419, 0.9472]], "relaxed_in": "r²SCAN+U (U = 1.4 eV on Ti)", "starting_structure": "a calculated one from the Alexandria database"}, "values": {"sites": {"Ti1": {"Vzz_1e21_V_per_m2": 5.15, "asymmetry": 0.61, "Vzz_axis": "at 50° to its shortest bond (to O)", "isotope": "49Ti", "quadrupole_coupling_size_MHz": 30.8, "highest_NQR_line_MHz": 6.34}, "Ti2": {"Vzz_1e21_V_per_m2": -3.57, "asymmetry": 0.81, "Vzz_axis": "at 20° to its shortest bond (to O)", "isotope": "49Ti", "quadrupole_coupling_size_MHz": 21.3, "highest_NQR_line_MHz": 4.24}, "P": {"Vzz_1e21_V_per_m2": 1.41, "asymmetry": 0.4}, "O1": {"Vzz_1e21_V_per_m2": 1.47, "asymmetry": 0.99, "isotope": "17O", "quadrupole_coupling_size_MHz": 0.912, "highest_NQR_line_MHz": 0.242}, "O2": {"Vzz_1e21_V_per_m2": 1.6, "asymmetry": 0.74, "isotope": "17O", "quadrupole_coupling_size_MHz": 0.987, "highest_NQR_line_MHz": 0.273}, "O3": {"Vzz_1e21_V_per_m2": 9.19, "asymmetry": 0.03, "isotope": "17O", "quadrupole_coupling_size_MHz": 5.69, "highest_NQR_line_MHz": 1.71}, "O4": {"Vzz_1e21_V_per_m2": 9.57, "asymmetry": 0.06, "isotope": "17O", "quadrupole_coupling_size_MHz": 5.92, "highest_NQR_line_MHz": 1.78}}}, "ground_state": {"method": "r²SCAN+U", "program": "dft", "energy_above_hull_meV_per_atom": 168, "magnetic_order": "antiferromagnetic", "kind_of_order_is_decided_in_this_method": false}, "notes_on_the_results": {"notes": ["Where the asymmetry is near 1, Vzz's sign and axis say little.", "The remaining notes are on the crystal's structure and ground state.", "The crystal's relaxation began in space group Ibam with 18 atoms in the primitive cell, and didn't keep that symmetry.", "The magnetic order is undecided, since the lowest states are too close to rank with confidence.", "The gap depends on the order: in r²SCAN+U and on the same k-points, another state, with a net moment of 1.0 μB per formula unit, has a gap that is 0.14 eV narrower.", "The electrons with a U may settle in several states, and this is the lowest that a search found in this cell."]}, "run_times": {"this_property": ["r²SCAN+U single point with electric field gradients (18 atoms, 120 k-points, spin-polarised): 43 s on 16 vCPUs (AMD EPYC)."]}}